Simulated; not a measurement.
{"title": "First ligand exchange, on Si(111), with one OH on each top Si atom: SiH₃(NiPr₂) binds at O–H and loses NiPr₂ as HNiPr₂", "sort": "first ligand exchange", "process": "Steps of this sort occur in a precursor's half-cycle of atomic layer deposition. These molecules and this surface are one of many combinations that were calculated for comparison, and need not be a working process.", "equation": "O–H* + SiH₃(NiPr₂) → O–SiH₃* + HNiPr₂", "notation": "A star marks what is bound to the surface. NiPr₂ is diisopropylamido.", "surface": "Si(111), with one OH on each top Si atom", "molecules": ["SiH₃(NiPr₂), (diisopropylamino)silane (DIPAS)", "HNiPr₂, diisopropylamine"], "series": [{"series": "on several surfaces: SiH₃(NiPr₂) binds at X–H and loses NiPr₂ as HNiPr₂", "what_changes": "the surface", "here": "Si(111), with one OH on each top Si atom"}], "method": {"slab": "The slab was cut from the bulk crystal, with 3 bilayers and an H-capped back. The lowest bilayer and its H are held. The best arrangements from annealing with the learned potential PET-MAD-S were at most 0.01 eV lower in DFT. The cell has r²SCAN+rVV10's own lattice constants. The full, ordered layer is an idealised ending. For this record DFT relaxed all but the 27 held atoms of the slab's 81 (Si₅₄H₁₈O₉), in a periodic cell of 11.53 by 11.53 Å at 120° (1.15 nm²) that is 27.5 Å high. Any DFT that went into making the slab beforehand, as for its lattice constants, was done in our DFT code, another plane-wave PAW code.", "dft": "Plane-wave PAW DFT in VASP 6.6.1, with a cutoff of 500 eV, a 2×2 mesh of k-points shifted from Γ by 0.5 and 0.5 of a step, Gaussian smearing of 0.01 eV and a dipole correction. Each gas is one molecule in a box, at the same cutoff. The PAW datasets are VASP's C_GW_new, H_GW, N_GW_new, O_GW_new and Si, whose projectors are applied in real space on slabs. Structures were converged on r²SCAN+rVV10's own forces, to 0.03 eV/Å unless a doubt says otherwise, by our optimiser, in which a learned potential only chooses the next point. Each energy is then a single point from a fresh start, with its total moment held at a whole number. Where a closed shell on a slab had orbitals that polarise easily, or a narrow gap, a start with opposed moments was tried too, and a triplet if that won, if the gap was narrow or, in r²SCAN+rVV10, if one atom had filled and empty levels close together. A molecule with a small gap was tried at other total moments. Other methods began from r²SCAN+rVV10's moments, and on a slab kept an open shell's total. The lowest state is given, and that search can miss a lower one. The values in HSE06-D3(BJ), rev-vdW-DF2 and RPBE are such single points on r²SCAN+rVV10's structures, and not those methods' own minima or saddles. RPBE has no dispersion term, so can put a state that dispersion binds, as it does a large adsorbed molecule, far too high. Short launches in RPBE start each run, seed its spins, and print the charges of r²SCAN+rVV10's orbitals, which they then hold still. Their energies and forces, of which VASP can warn, aren't used.", "search": "Paths were searched with the potential PET-MAD (PET-MAD-S 1.6, learned from r²SCAN without spin), with D3(BJ) added. From 1 choice of reacting atoms it relaxed 220 poses with the bonds half made, tried to climb from 36 of them to saddles, and drove the bonds from 20 other starts, and found 29 paths, repeats included. A second learned potential made 146 further searches for saddles and relaxed 200 poses of the adsorbed gas. 10 of the lowest paths were then tried in DFT. The record gives one that runs downhill from the gas if there is one, and otherwise the lowest, preferring those without side reactions. Each saddle has a negative curvature in DFT, and was followed down on both sides. A lower path, or another reaction altogether, may exist. Any barrier between the gas and the path's start wasn't searched for in DFT.", "clusters": "A value “on a cluster” is the slab's in HSE06-D3(BJ), plus the named method's less HSE06-D3(BJ)'s on C6H21NOSi2, which is cut from each structure around the reacting atoms, with H on its 3 cut bonds. A gas is its own cluster. Those runs are PySCF's, all-electron and scalar-relativistic (X2C), with density fitting and no counterpoise correction. The functionals are in x2c-TZVPPall with added diffuse functions, and the VV10 and rVV10 terms are evaluated on densities that were converged without them. CCSD(T) is on restricted Hartree–Fock orbitals in x2c-TZVPPall, with a frozen core, and without the empty natural orbitals that MP2 and HSE06 hardly fill. MP2 adds those orbitals and the step to x2c-QZVPPall with diffuse functions, without extrapolating. Whatever the cluster leaves out, such as most of a molecule's binding by dispersion, stays the hybrid's. As a test of the cut, the change from r²SCAN+rVV10 to HSE06-D3(BJ) in the barrier differs by 0.02 eV between cluster and slab, or 5% of that value. In six other cases, ωB97M-V's values on a cluster lay a mean 0.07 eV (6%) from its values on the whole slab in our DFT code, mostly binding more, and 0.19 eV (25%) for one adsorption.", "zero_point_terms": "They are harmonic, from the vibrations of 12 atoms at and around the reacting bonds, with all the others held. Each is for r²SCAN+rVV10's own states, and needn't suit a method whose value is between others. None is given for a value whose free molecule isn't wholly among those atoms. DFT's are from central differences of 0.03 Å, which soften the turning of an X–H, so that a free H₂'s or HF's reads up to about 200i cm⁻¹. "}, "known_errors": ["This sort of step missed our check against measurements. Against 4 measured apparent activation energies, of silanes with silica's OH and of water with Al–CH₃, with zero-point terms added, r²SCAN+rVV10 was off by 0.27 eV on average (31% of their mean size), and too low in 2. On the same structures the error was 0.26 eV (30%) in HSE06-D3(BJ), 0.28 eV (33%) in rev-vdW-DF2, 0.48 eV (56%) in RPBE. Of 5 differences over 0.3 eV between those cases, r²SCAN+rVV10 had the right sign in 3, and was off by 0.45 eV (55%) on average. One reference was measured in supercritical CO₂, and one is our slope through two measured rates. No barrier of a metal precursor, or on a nitride, was checked. As a rough test of energies, one molecule's ligand exchanges in r²SCAN+rVV10 released this share of a whole cycle's measured heat, which includes the film's condensation: 72% for Al₂O₃. These checks, and any counts of repeated searches, are from calculations in our DFT code, another code. On our DFT code's structures for 81 cases, VASP's barriers and energies differed from that code's by a mean 0.016 eV in r²SCAN+rVV10 (1.4% of their mean size), by 0.009 eV or less in HSE06-D3(BJ) and RPBE (under 1%), and by 0.031 eV in rev-vdW-DF2 (3%). In the 38 quickest of 64 cases that were repeated whole, r²SCAN+rVV10's values differed by a median 0.013 eV (1%). But three of those searches ended with another path or site, and had values up to fourfold, or 1.5 eV, apart.", "In 97 random steps of this kind, searched with one potential, a second search with twice the tries found a path more than 0.1 eV lower, or one with no barrier, in 16, where barriers averaged 0.9 eV. Three slower ones hadn't ended, and neither search can find a mechanism that wasn't among its routes.", "In our DFT code, a finer k-mesh moved barriers and reaction energies by under 0.01 eV on average (under 1%), and by 0.17 eV at most.", "Energies are electronic ones, extrapolated to no smearing, with no zero-point, thermal or entropy terms and no spin–orbit coupling. They hold for this slab and coverage, and the slab's size wasn't varied for this case."], "reacting_bonds": {"site_and_mechanism": "at an OH bonded to one Si, with that group's own hydrogen", "bonds_to_form": ["H73–N89", "Si82–O72"], "bonds_to_break": ["O72–H73"], "bonds_free_to_break_or_stay": ["Si82–N89"]}, "outcome": "Two saddles were found on the path.", "values": [{"quantity": "barrier", "definition": "The energy of saddle 2 less that of the adsorbed complex. It's the path's largest rise from a minimum to a later saddle. The path itself starts 0.03 eV above the latter, and no barrier between those two was calculated.", "eV": {"r²SCAN+rVV10": 0.37, "CCSD(T) on a cluster": 0.42, "HSE06-D3(BJ)": 0.39, "rev-vdW-DF2": 0.28, "RPBE": 0.6, "ωB97M-V on a cluster": 0.39}, "agreement": "The slab's 3 methods with dispersion span 0.11 eV, or 30% of r²SCAN+rVV10's value.", "zero_point_term_to_add_eV": {"r²SCAN+rVV10": 0.06}}, {"quantity": "saddle's energy from the gas", "definition": "The energy of saddle 2 less that of the reactants apart. It's negative where the saddle lies below the gas's level.", "eV": {"r²SCAN+rVV10": -0.23, "CCSD(T) on a cluster": -0.15, "HSE06-D3(BJ)": -0.17, "rev-vdW-DF2": -0.27, "RPBE": 1.06, "ωB97M-V on a cluster": -0.19}, "agreement": "The slab's 3 methods with dispersion agree on the sign, and span 0.10 eV, or 43% of r²SCAN+rVV10's value. RPBE, without dispersion, has the opposite sign to r²SCAN+rVV10."}, {"quantity": "reverse barrier", "definition": "The energy of saddle 2 less that of the path's end. It's the largest such rise on the way back from the path's end.", "eV": {"r²SCAN+rVV10": 0.86, "CCSD(T) on a cluster": 1.02, "HSE06-D3(BJ)": 0.96, "rev-vdW-DF2": 0.77, "RPBE": 1.33, "ωB97M-V on a cluster": 0.95}, "agreement": "The slab's 3 methods with dispersion span 0.19 eV, or 22% of r²SCAN+rVV10's value.", "zero_point_term_to_add_eV": {"r²SCAN+rVV10": 0.04}}, {"quantity": "largest rise", "definition": "Each method's own largest rise from one state to a later one, between the reactants and the products, among the states that it calculated. In r²SCAN+rVV10 it's from the adsorbed complex to saddle 2.", "eV": {"r²SCAN+rVV10": 0.37, "CCSD(T) on a cluster": 0.42, "HSE06-D3(BJ)": 0.39, "rev-vdW-DF2": 0.32, "RPBE": 1.06, "ωB97M-V on a cluster": 0.39}, "agreement": "The slab's 3 methods with dispersion span 0.07 eV, or 19% of r²SCAN+rVV10's value.", "zero_point_term_to_add_eV": {"r²SCAN+rVV10": 0.06}}, {"quantity": "adsorption energy", "definition": "The energy of the adsorbed complex less that of the reactants apart. It's negative where the gas binds, before it reacts. Only places near the reacting sites were searched.", "eV": {"r²SCAN+rVV10": -0.6, "CCSD(T) on a cluster": -0.57, "HSE06-D3(BJ)": -0.57, "rev-vdW-DF2": -0.55, "RPBE": 0.46, "ωB97M-V on a cluster": -0.58}, "agreement": "The slab's 3 methods with dispersion agree on the sign, and span 0.05 eV, or 8% of r²SCAN+rVV10's value. RPBE, without dispersion, has the opposite sign to r²SCAN+rVV10."}, {"quantity": "reaction energy", "definition": "The energy of the products apart less that of the reactants apart. It's negative where the step releases energy. The surface after was relaxed from this path's end, and may not be in its lowest form.", "eV": {"r²SCAN+rVV10": -0.74, "CCSD(T) on a cluster": -0.84, "HSE06-D3(BJ)": -0.78, "rev-vdW-DF2": -0.72, "RPBE": -0.6, "ωB97M-V on a cluster": -0.81}, "agreement": "The slab's 3 methods with dispersion agree on the sign, and span 0.06 eV, or 8% of r²SCAN+rVV10's value. RPBE, without dispersion, has the same sign as r²SCAN+rVV10."}, {"quantity": "reaction energy before anything leaves", "definition": "The energy of the path's end less that of the reactants apart.", "eV": {"r²SCAN+rVV10": -1.09, "CCSD(T) on a cluster": -1.17, "HSE06-D3(BJ)": -1.13, "rev-vdW-DF2": -1.03, "RPBE": -0.27, "ωB97M-V on a cluster": -1.15}, "agreement": "The slab's 3 methods with dispersion agree on the sign, and span 0.10 eV, or 9% of r²SCAN+rVV10's value. RPBE, without dispersion, has the same sign as r²SCAN+rVV10."}, {"quantity": "desorption energy of what leaves", "definition": "The energy of the products apart less that of the path's end. It includes the surface's relaxation afterwards, and no barrier to it was searched for.", "eV": {"r²SCAN+rVV10": 0.35, "CCSD(T) on a cluster": 0.33, "HSE06-D3(BJ)": 0.35, "rev-vdW-DF2": 0.32, "RPBE": -0.32, "ωB97M-V on a cluster": 0.34}, "agreement": "The slab's 3 methods with dispersion agree on the sign, and span 0.03 eV, or 9% of r²SCAN+rVV10's value. RPBE, without dispersion, has the opposite sign to r²SCAN+rVV10."}], "rate_constants": {"about": "log₁₀ of rates in s⁻¹ over one saddle at one site, by harmonic transition-state theory. Each takes its method's energies, and r²SCAN+rVV10's quantum vibrations of the atoms that the zero-point terms cover, with those under 50 cm⁻¹ raised to that. The spread is that of the methods with dispersion. It isn't the whole error, since tunnelling, other paths, anharmonic motion and the other atoms' entropy are left out. None is given where a barrier is too low for the theory, or from a molecule that the method binds by under 3kT. They haven't been checked against measurements, and aren't rates of growth or etching.", "tables": [{"of": "From the adsorbed complex over saddle 2. The molecule can desorb instead, so this doesn't rank gases by how readily they react.", "rates": [{"celsius": 100, "log10_per_second": {"r²SCAN+rVV10": 6.3, "CCSD(T) on a cluster": 5.7, "HSE06-D3(BJ)": 6.1, "rev-vdW-DF2": 7.6, "RPBE": null, "ωB97M-V on a cluster": 6.1}, "spread_in_decades": 1.9}, {"celsius": 200, "log10_per_second": {"r²SCAN+rVV10": 7.5, "CCSD(T) on a cluster": 7.0, "HSE06-D3(BJ)": 7.3, "rev-vdW-DF2": 8.5, "RPBE": null, "ωB97M-V on a cluster": 7.3}, "spread_in_decades": 1.5}, {"celsius": 300, "log10_per_second": {"r²SCAN+rVV10": 8.3, "CCSD(T) on a cluster": 7.9, "HSE06-D3(BJ)": 8.1, "rev-vdW-DF2": 9.1, "RPBE": null, "ωB97M-V on a cluster": 8.1}, "spread_in_decades": 1.2}, {"celsius": 400, "log10_per_second": {"r²SCAN+rVV10": 8.9, "CCSD(T) on a cluster": 8.5, "HSE06-D3(BJ)": 8.7, "rev-vdW-DF2": 9.5, "RPBE": null, "ωB97M-V on a cluster": 8.7}, "spread_in_decades": 1.0}]}, {"of": "Backwards from the path's end over saddle 2. The molecule can desorb instead, so this doesn't rank gases by how readily they react.", "rates": [{"celsius": 100, "log10_per_second": {"r²SCAN+rVV10": -0.6, "CCSD(T) on a cluster": -2.7, "HSE06-D3(BJ)": -1.9, "rev-vdW-DF2": 0.7, "RPBE": null, "ωB97M-V on a cluster": -1.8}, "spread_in_decades": 3.4}, {"celsius": 200, "log10_per_second": {"r²SCAN+rVV10": 1.9, "CCSD(T) on a cluster": 0.2, "HSE06-D3(BJ)": 0.9, "rev-vdW-DF2": 2.9, "RPBE": null, "ωB97M-V on a cluster": 0.9}, "spread_in_decades": 2.7}, {"celsius": 300, "log10_per_second": {"r²SCAN+rVV10": 3.6, "CCSD(T) on a cluster": 2.2, "HSE06-D3(BJ)": 2.7, "rev-vdW-DF2": 4.4, "RPBE": null, "ωB97M-V on a cluster": 2.7}, "spread_in_decades": 2.2}, {"celsius": 400, "log10_per_second": {"r²SCAN+rVV10": 4.7, "CCSD(T) on a cluster": 3.5, "HSE06-D3(BJ)": 4.0, "rev-vdW-DF2": 5.4, "RPBE": null, "ωB97M-V on a cluster": 4.0}, "spread_in_decades": 1.9}]}]}, "notes": ["A separate search over sites and conformers found no product of this equation alone that lies more than 0.05 eV below this path's.", "HSE06-D3(BJ)'s exact exchange is on VASP's coarser grid (PRECFOCK = Fast). "], "states": {"about": "All of these are r²SCAN+rVV10's, unless a key names another method. An atom's number is its place in the cell, and a bonded neighbour is any atom within about 1.3 times the sum of the covalent radii, which at a saddle can be a mere contact. Energies count from the surface before the step, with any arriving gas far away. An imaginary wavenumber is from DFT's curvature along a direction that the optimiser's model gave, so its size is roughly a lower limit. Stiff vibrations are the harmonic ones above 1300 cm⁻¹, of the atoms around the reacting bonds alone. A slab's gap and edges are those of the whole thin slab at its k-points, surface states and underside included, so they aren't the material's own. Those points omit Γ, so they can overstate even the slab's gap, and serve only to compare states. Where a molecule has no bound empty level, its LUMO is a state of its box. The dipole is the whole cell's, and is positive where its positive end is on top. Bader's charges are left out where their basins were doubtful, and on a slab with covalent bonds between like atoms, where their signs can mislead. Hirshfeld's are on another scale, and are usually several times smaller. ", "in_order": [{"state": "the surface before the step", "is": "a minimum", "lengths_Å": {"O72–H73": 0.96}, "stiff_vibrations_per_cm": [3773], "bonded_neighbours_Å": {"O72": "H73 0.96, Si50 1.67", "H73": "O72 0.96"}, "hirshfeld_charges_e": {"O72": -0.3, "H73": 0.16}, "gap_eV": {"r²SCAN+rVV10": 1.3, "HSE06-D3(BJ)": 1.74}, "band_edges_from_the_vacuum_eV": {"r²SCAN+rVV10": {"highest_filled": -4.56, "lowest_empty": -3.25}, "HSE06-D3(BJ)": {"highest_filled": -4.91, "lowest_empty": -3.17}}, "dipole_e_Å": 0.24}, {"state": "the arriving gas", "is": "a molecule of SiC₆H₁₇N", "lengths_Å": {"Si82–N89": 1.72}, "stiff_vibrations_per_cm": [1367, 1401, 2144, 2209, 2221, 2992, 3025], "bonded_neighbours_Å": {"Si82": "H84 1.48, H85 1.48, H83 1.49, N89 1.72", "N89": "C87 1.47, C90 1.47, Si82 1.72"}, "hirshfeld_charges_e": {"Si82": 0.33, "N89": -0.18}, "homo_lumo_gap_eV": {"r²SCAN+rVV10": 4.94, "HSE06-D3(BJ)": 5.33}}, {"state": "the adsorbed complex", "is": "a minimum off the path, the lowest that was found with the gas whole, which may lie at another site", "energy_eV": -0.6, "lengths_Å": {"Si82–N89": 1.74, "N89–H73": 2.08, "H85–H67": 1.88}, "stiff_vibrations_per_cm": [1361, 1390, 2163, 2231, 2245, 3016, 3021, 3432], "bonded_neighbours_Å": {"H67": "O66 0.97", "H73": "O72 0.98", "Si82": "H83 1.48, H85 1.48, H84 1.49, N89 1.74", "H85": "Si82 1.48", "N89": "C90 1.48, C87 1.49, Si82 1.74"}, "hirshfeld_charges_e": {"H67": 0.14, "H73": 0.13, "Si82": 0.34, "H85": -0.08, "N89": -0.17}, "gap_eV": {"r²SCAN+rVV10": 1.3, "HSE06-D3(BJ)": 1.74}, "dipole_e_Å": 0.37}, {"state": "the path's start", "is": "a minimum", "energy_eV": -0.57, "lengths_Å": {"H73–N89": 1.81, "Si82–O72": 3.34, "O72–H73": 1.0, "Si82–N89": 1.76}}, {"state": "saddle 1", "is": "a saddle", "energy_eV": -0.47, "lengths_Å": {"H73–N89": 1.28, "Si82–O72": 3.17, "O72–H73": 1.22, "Si82–N89": 1.83}, "angles_deg": {"O72–H73–N89": 172, "Si82–N89–H73": 94, "H73–O72–Si82": 36, "N89–Si82–O72": 52}, "imaginary_wavenumber_per_cm": 676, "bonded_neighbours_Å": {"O72": "H73 1.22, Si50 1.64", "H73": "O72 1.22, N89 1.28", "Si82": "H84 1.47, H85 1.47, H83 1.48, N89 1.83", "N89": "H73 1.28, C87 1.50, C90 1.50, Si82 1.83"}, "hirshfeld_charges_e": {"O72": -0.31, "H73": 0.08, "Si82": 0.32, "N89": -0.11}, "gap_eV": {"r²SCAN+rVV10": 1.3, "HSE06-D3(BJ)": 1.73}, "dipole_e_Å": 0.66}, {"state": "intermediate 1", "is": "a minimum", "energy_eV": -0.53, "lengths_Å": {"H73–N89": 1.08, "Si82–O72": 3.26, "O72–H73": 1.56, "Si82–N89": 1.91}, "other_bonds_since_the_reactants": "O80–Si82 formed"}, {"state": "saddle 2", "is": "a saddle", "energy_eV": -0.23, "lengths_Å": {"H73–N89": 1.03, "Si82–O72": 2.3, "O72–H73": 1.79, "Si82–N89": 1.9}, "angles_deg": {"O72–H73–N89": 126, "Si82–N89–H73": 95, "H73–O72–Si82": 65, "N89–Si82–O72": 74}, "bonded_neighbours_Å": {"O72": "Si50 1.63", "H73": "N89 1.03", "Si82": "H85 1.46, H84 1.47, H83 1.50, N89 1.90", "N89": "H73 1.03, C87 1.52, C90 1.52, Si82 1.90"}, "hirshfeld_charges_e": {"O72": -0.34, "H73": 0.1, "Si82": 0.31, "N89": -0.06}, "gap_eV": {"r²SCAN+rVV10": 1.29, "HSE06-D3(BJ)": 1.73}, "dipole_e_Å": 0.97}, {"state": "the path's end", "is": "a minimum", "energy_eV": -1.09, "lengths_Å": {"H73–N89": 1.02, "Si82–O72": 1.63, "O72–H73": 4.2, "Si82–N89": 4.01}, "bonded_neighbours_Å": {"O72": "Si82 1.63, Si50 1.65", "H73": "N89 1.02", "Si82": "H84 1.48, H85 1.48, H83 1.49, O72 1.63", "N89": "H73 1.02, C87 1.47, C90 1.47"}, "hirshfeld_charges_e": {"O72": -0.3, "H73": 0.07, "Si82": 0.39, "N89": -0.17}, "gap_eV": {"r²SCAN+rVV10": 1.3, "HSE06-D3(BJ)": 1.73}, "dipole_e_Å": 0.13}, {"state": "the surface after the step", "is": "a minimum", "lengths_Å": {"Si82–O72": 1.62}, "stiff_vibrations_per_cm": [2168, 2228, 2242], "bonded_neighbours_Å": {"O72": "Si82 1.62, Si50 1.65", "Si82": "H85 1.48, H84 1.48, H83 1.49, O72 1.62"}, "hirshfeld_charges_e": {"O72": -0.3, "Si82": 0.39}, "gap_eV": {"r²SCAN+rVV10": 1.3, "HSE06-D3(BJ)": 1.74}, "band_edges_from_the_vacuum_eV": {"r²SCAN+rVV10": {"highest_filled": -4.61, "lowest_empty": -3.31}, "HSE06-D3(BJ)": {"highest_filled": -4.95, "lowest_empty": -3.21}}, "dipole_e_Å": 0.2}, {"state": "the leaving gas", "is": "a molecule of C₆H₁₅N", "lengths_Å": {"H73–N89": 1.02}, "stiff_vibrations_per_cm": [1333, 1341, 1488, 2901, 3009, 3442], "bonded_neighbours_Å": {"H73": "N89 1.02", "N89": "H73 1.02, C90 1.46, C87 1.46"}, "hirshfeld_charges_e": {"H73": 0.09, "N89": -0.16}, "homo_lumo_gap_eV": {"r²SCAN+rVV10": 5.01, "HSE06-D3(BJ)": 5.44}}]}, "structures": {"about": "Positions in Å of the reacting groups and the atoms that hold them, with the vacuum along +z. The slab is periodic in its plane, so two bonded atoms may be printed a cell apart. The minima and saddles are r²SCAN+rVV10's.", "the path's start": "Si50 5.75 7.64 14.61; O72 5.64 7.11 16.18; H73 5.77 7.63 17.03; Si82 6.96 9.60 17.96; H83 7.90 10.34 18.85; H84 5.80 10.43 17.61; H85 7.71 9.03 16.83; C86 6.54 5.70 19.05; C87 7.21 7.07 19.02; C88 7.99 7.31 20.31; N89 6.26 8.16 18.69; C90 5.10 8.31 19.61; C91 5.24 9.50 20.57; C92 3.80 8.40 18.82; H93 5.95 5.56 19.96; H94 5.88 5.55 18.20; H95 7.30 4.92 19.04; H96 7.93 7.07 18.19; H97 7.31 7.30 21.18; H98 8.51 8.27 20.30; H99 8.73 6.52 20.46; H100 5.06 7.40 20.22; H101 5.20 10.45 20.03; H102 6.18 9.46 21.12; H103 4.42 9.50 21.29; H104 3.66 7.50 18.20; H105 2.95 8.50 19.49; H106 3.82 9.27 18.15", "saddle 1": "Si50 5.77 7.60 14.66; O72 5.73 7.07 16.21; H73 5.92 7.58 17.31; Si82 6.92 9.61 17.69; H83 7.49 10.47 18.74; H84 5.68 10.13 17.10; H85 7.93 9.01 16.81; C86 6.76 5.70 19.10; C87 7.34 7.09 18.85; C88 8.15 7.56 20.05; N89 6.28 8.07 18.43; C90 5.11 8.20 19.36; C91 5.18 9.43 20.26; C92 3.81 8.18 18.56; H93 6.31 5.62 20.09; H94 6.01 5.43 18.36; H95 7.56 4.96 19.04; H96 8.01 7.04 17.99; H97 7.54 7.62 20.95; H98 8.61 8.54 19.88; H99 8.96 6.85 20.25; H100 5.13 7.31 20.00; H101 5.05 10.35 19.68; H102 6.12 9.50 20.80; H103 4.36 9.39 20.99; H104 3.70 7.27 17.97; H105 2.96 8.25 19.24; H106 3.77 9.03 17.88", "saddle 2": "Si50 5.77 7.59 14.62; O72 5.82 7.17 16.20; H73 5.70 6.72 17.93; Si82 6.50 8.80 17.67; H83 6.95 9.68 18.80; H84 5.31 9.46 17.14; H85 7.75 8.49 16.97; C86 6.93 5.11 19.49; C87 7.24 6.58 19.28; C88 7.77 7.25 20.53; N89 6.02 7.30 18.72; C90 4.84 7.43 19.67; C91 4.74 8.80 20.31; C92 3.58 7.08 18.89; H93 6.21 4.95 20.31; H94 6.54 4.64 18.58; H95 7.85 4.58 19.76; H96 7.99 6.66 18.48; H97 7.07 7.17 21.36; H98 8.00 8.30 20.36; H99 8.69 6.75 20.83; H100 5.00 6.68 20.45; H101 4.51 9.57 19.57; H102 5.65 9.09 20.83; H103 3.92 8.78 21.04; H104 3.61 6.05 18.51; H105 2.71 7.18 19.53; H106 3.45 7.74 18.03", "the path's end": "Si50 5.77 7.75 14.54; O72 5.72 7.74 16.19; H73 4.54 4.21 18.14; Si82 6.38 7.59 17.67; H83 7.08 6.28 17.79; H84 5.28 7.63 18.66; H85 7.35 8.67 17.95; C86 4.42 1.68 19.01; C87 5.43 2.81 19.29; C88 6.07 2.64 20.65; N89 4.87 4.16 19.10; C90 3.79 4.56 20.01; C91 4.31 5.49 21.10; C92 2.69 5.25 19.21; H93 3.61 1.69 19.75; H94 3.98 1.79 18.01; H95 4.91 0.70 19.06; H96 6.23 2.73 18.54; H97 5.32 2.68 21.45; H98 6.81 3.43 20.84; H99 6.57 1.67 20.72; H100 3.35 3.68 20.49; H101 4.68 6.42 20.65; H102 5.13 5.04 21.65; H103 3.51 5.75 21.81; H104 2.22 4.56 18.49; H105 1.90 5.63 19.87; H106 3.10 6.11 18.66"}, "run_times": ["search for the step's paths with the learned potential PET-MAD and D3(BJ) (106 atoms): 7,046 s on 16 vCPUs (AMD EPYC).", "first guesses at the step's saddles with the learned potential PET-MAD and D3(BJ) (106 atoms): 375 s on 16 vCPUs (AMD EPYC).", "searches for saddles and their ends with a learned potential, and not DFT, 3 runs (106 atoms): 19 to 137 s each on one shared H100.", "relaxations with a learned potential, and not DFT, 2 runs (84 to 106 atoms): 25 to 31 s each on one shared H100.", "checks of the proposed structures with the learned potential PET-MAD and D3(BJ), 2 runs (106 atoms): 63 to 175 s each on 8 vCPUs (Intel Xeon).", "search for the lowest product with the learned potential PET-MAD and D3(BJ) (106 atoms): 370 s on 16 vCPUs (Intel Xeon).", "single points of a molecule or a capped cluster in HSE06-D3(BJ), ωB97M-V, r²SCAN+rVV10, in a triple-zeta basis, in PySCF, 8 runs (6 to 31 atoms): 22 to 301 s each on 8 vCPUs (AMD EPYC, Intel Xeon).", "CCSD(T) of a molecule or a capped cluster in a triple-zeta basis, with MP2 in a quadruple-zeta one, in PySCF, 3 runs (6 to 22 atoms): 13 to 336 s each on 8 vCPUs (AMD EPYC).", "CCSD(T) of a molecule or a capped cluster in a triple-zeta basis, with MP2 in a quadruple-zeta one, in PySCF, 5 runs (25 to 31 atoms): 597 to 2,578 s each on 16 vCPUs (AMD EPYC)."]}